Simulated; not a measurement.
{"formula": "Ca2GaSbSe5", "space_group": "Cmc2_1", "property": "Mössbauer parameters", "of": {"nucleus": "121Sb"}, "method": {"name": "r²SCAN+rVV10", "program": "dft", "known_error": "In our tests its isomer shifts missed 16 measured ones by 0.5 mm/s on average, and its quadrupole couplings missed 83 measured ones of various elements, three of them Sb's, by 10% in the median."}, "notes": ["The parameters are for atoms at rest. Velocities are for the γ ray of 37.13 keV. The coupling is eQVzz, for the ground level's tabulated quadrupole moment Q of −543 mb (Stone, IAEA, INDC(NDS)-0833, 2021).", "The isomer shift is against InSb, from the density at the nucleus by a straight line that is fitted to the measured shifts of 16 sites. In our tests that line put InSb itself at +0.47 mm/s, and not at zero. How well it ranks similar crystals hasn't been tested.", "Spin–orbit coupling is left out, which can move the gradients at and beside Sb. In our tests it moved some heavy elements' by next to nothing, and Bi's in Bi₂Se₃ by over half.", "The remaining notes are on the crystal's structure and ground state.", "Without spin–orbit coupling, a narrow gap in r²SCAN+rVV10 of a compound of Sb, Te, Hg or Tl can be too wide as well as too narrow."], "structure": {"cell": {"a": 3.979, "b": 17.992, "c": 12.521}, "sites": [["Ca", "4a", 0, 0.1117, 0], ["Ca", "4a", 0, 0.124, 0.3552], ["Ga", "4a", 0, 0.4458, 0.2534], ["Sb", "4a", 0, 0.2074, 0.6519], ["Se", "4a", 0, 0.0332, 0.6443], ["Se", "4a", 0, 0.2839, 0.9967], ["Se", "4a", 0, 0.3193, 0.3225], ["Se", "4a", 0, 0.3543, 0.6759], ["Se", "4a", 0, 0.4915, 0.9184]], "relaxed_in": "r²SCAN+rVV10", "starting_structure": "a calculated one from the Alexandria database"}, "values": {"sites": {"Sb": {"isomer_shift_mm_per_s": -7.63, "quadrupole_coupling_mm_per_s": 3.23, "Vzz_1e21_V_per_m2": -7.36, "asymmetry": 0.27, "Vzz_axis": "along b (towards a neighbouring Se)"}}}, "ground_state": {"method": "r²SCAN+rVV10", "program": "dft", "energy_above_hull_meV_per_atom": 43, "magnetic_order": "none"}, "notes_on_the_results": {"notes": ["By Löwdin's projections, Sb's valence shell holds 1.92 s and 2.39 p electrons, of which the p orbital along the axis of Vzz holds 0.82 electrons, and the two across it 0.79 each on average. These counts move charge from anions to cations, so they compare only between sites with like neighbours, and to about 0.03 electron. In our tests an imbalance of under 0.2 electron followed the gradient poorly. In a few test crystals an s electron was worth about −19 mm/s of shift, and a p electron +1."]}, "run_times": {"this_property": ["r²SCAN+rVV10 single point with electric field gradients (18 atoms, 120 k-points): 24 s on 16 vCPUs (AMD EPYC).", "r²SCAN+rVV10 single point (18 atoms, 120 k-points): 33 s on 16 vCPUs (AMD EPYC).", "Together these used 15 vCPU-minutes."]}}